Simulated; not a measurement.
{"formula": "Ca5Y", "space_group": "P4/mmm", "property": "Bader charges", "method": {"name": "r²SCAN, with Bader's analysis of the density", "program": "our DFT code", "known_error": "In our tests on over 100 crystals, our DFT code's and VASP's mean charges of an element differed by 0.01 e in the median, and by about 0.3 e at most, in perchlorates, where our DFT code's match a calculation with all the electrons."}, "notes": ["Sites are numbered by element in the order of the structure's list, and are given only where an element's atoms differ by 0.05 e or more.", "A range is over the atoms of one site, which the magnetic order or its distortion makes unlike.", "A Bader charge is not an oxidation state: in a salt it's usually smaller, and in an alloy it also counts how the atoms share the space.", "Our own script averages the atoms' charges, and gives any maximum of the density on a bond between two like atoms of a non-metal or metalloid to those atoms.", "Electrons between the atoms, as in an electride, count as an atom's unless the density has a maximum there.", "The remaining notes are on the crystal's structure and ground state.", "r²SCAN can give a metal moments that are too large, or that the real one lacks, and can choose the wrong order."], "caution": "The crystal's structure or ground state is in some doubt; see the notes after the results.", "structure": {"cell": {"a": 3.876, "c": 16.432}, "sites": [["Ca", "1a", 0, 0, 0], ["Ca", "2g", 0, 0, 0.3461], ["Ca", "2h", 0.5, 0.5, 0.1727], ["Y", "1d", 0.5, 0.5, 0.5]], "relaxed_in": "r²SCAN", "starting_structure": "a calculated one from the Alexandria database"}, "values": {"mean_charges_e": {"Ca": 0.37, "Y": -1.83}, "charges_of_unlike_sites_e": {"Ca1": {"from": -0.03, "to": 0.31}, "Ca2": 0.95, "Ca3": -0.11}, "mean_basin_volumes_Å3": {"Ca": 35.3, "Y": 70.2}}, "ground_state": {"method": "r²SCAN", "program": "our DFT code", "energy_above_hull_meV_per_atom": 52, "magnetic_order": "antiferromagnetic"}, "notes_on_the_results": {"notes": ["The remaining notes are on the crystal's structure and ground state.", "In its magnetic order, a distortion shifts atoms by up to 0.08 Å, which is averaged out in the structure that is given."]}, "run_times": {"this_property": ["Our DFT code, r²SCAN single point with Bader charges (24 atoms, 128 k-points, spin-polarised): 3.5 min on 16 vCPUs (AMD EPYC)."]}}